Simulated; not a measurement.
{"material": "AlN with As on 8.33% of the anion sites, stress-free", "wanted": "its permittivity, stiffness and piezoelectric constants", "series": ["AlN with n As on anion sites, in a cell of 48 formula units, stress-free: the number n changes", "Wurtzites with 4 As on anion sites, in a cell of 48 formula units, stress-free: the host changes"], "method": "Plane-wave PAW DFT in our DFT code, at 0 K, in a neutral periodic cell of 48 formula units, Al48N44As4, with a smooth cutoff centred at 570 eV (510 in HSE06). Structures were searched with the learned potential PET-MAD, and relaxed on the forces of r²SCAN+rVV10. Vacancies and guest anions are on the lowest sites that a search of the stress-free phase found. The cell's a and c are relaxed, and it keeps its hexagonal shape. Values in r²SCAN, PBEsol, LDA and HSE06 are each relaxed again in that functional, on its own lattice. Gaps are between the last filled and the first empty level on four k-points that include Γ, after a search for lower electronic states. Optical permittivities and Born charges are by perturbation theory, on k-points that our DFT code refines. The ions' harmonic response, the stiffness and the Berry phases are by finite differences on the k-point (¼, ¼, ¼), and in HSE06 on those four points.", "definitions": "Permittivities are relative and at fixed strain, stiffnesses are at fixed field, and piezoelectric constants are the proper ones. All are those of one domain, with no part from moving walls, hopping defects or a change of phase. Axis 3 is c, from a cation to the anion that it bonds along c, and the tensors are averaged about it. d33f = e33/C33 and e31f = e31 − e33·C13/C33 are a clamped film's, kt² = e33²/(e33² + ε₀·ε33·C33), and the sound speed is the longitudinal one at open circuit. The effective polar frequency is that at which one vibration with all the Born charges' strength would give the ions' part of the permittivity. The shifts are means along axis 3, for a field or a strain along it, and linearity is tested only there. Coordinations are Hoppe's effective ones.", "known_errors": ["Mean errors of r²SCAN+rVV10 against measurements at room temperature, with marks that were set beforehand: undoped wurtzites' stiffness, 5% on 15 values (mark 10%); undoped wurtzites' piezoelectric constants, 17% on 6 values (mark 20%); undoped wurtzites' static permittivity, 8% on 5 values (mark 15%); AlScN's stiffness, 5% on 14 values (mark 10%) and 8% on 6 changes with doping (mark 50%); AlScN's piezoelectric constants e, 10% on 11 values (mark 20%) and 22% on 2 changes with doping (mark 50%); AlScN's piezoelectric constants d, 13% on 7 values (mark 30%); d33 in wurtzite alloys other than AlScN, 57% on 4 values (mark 30%), which misses; their gain in d33, 37% on 6 changes with doping (mark 50%); AlN alloys' coupling, 36% on 7 values (mark 30%) and 65% on 2 changes with doping (mark 50%), which misses; AlN alloys' sound speed, 6% on 5 values (mark 7%) and 20% on 3 changes with doping (mark 50%); AlN alloys' static permittivity, 19% on 8 values (mark 20%); wurtzites' optical permittivity, 12% on 11 values (mark 10%) and 37% on 5 changes with doping (mark 50%), which misses.", "For AlN and its alloys alone, the sizes were off by these amounts: static permittivity −35 to +15% (9 values); constants e −13 to +24% (14 values); constants d −22 to +28% (9 values); coupling −4 to +94% (7 values); stiffness −16 to +14% (19 values); optical permittivity −6 to −3% (3 values).", "Most alloys' measured values are films' or resonators', and laboratories differ by up to about half, so that error may not all be the method's. Strained films, GaN's piezoelectric constants and hosts other than AlN, GaN and ZnO weren't checked against measurements.", "Against denser k-meshes, in three alloys, the semilocal permittivities, stiffnesses and e33 moved by 0.2% at most, and the shears' e by under 2%.", "In 8 polar cells VASP, along our DFT code's patterns of shifts, differed on average by 12.6% in the ions' part of ε33, 1.2% in e33 and 0.3% in C33.", "In 12 nitride alloys, the standard deviation between two or three quasi-random arrangements was 0 to 8% in e33, 1 to 12% in d33f and 0 to 5% in ε33."], "phases": {"wurtzite": {"static_permittivity_33": {"r²SCAN+rVV10": 10.78, "r²SCAN": 10.81, "PBEsol": 11.72, "LDA": 11.41, "HSE06": 10.78}, "static_permittivity_11": {"r²SCAN+rVV10": 8.61, "r²SCAN": 8.62, "PBEsol": 9.28, "LDA": 9.05, "HSE06": 8.59}, "optical_permittivity_33": {"r²SCAN+rVV10": 5.01, "r²SCAN": 4.99, "PBEsol": 5.54, "LDA": 5.42, "HSE06": 4.92}, "optical_permittivity_11": {"r²SCAN+rVV10": 4.68, "r²SCAN": 4.66, "PBEsol": 5.14, "LDA": 5.03, "HSE06": 4.6}, "e33_C_per_m2": {"r²SCAN+rVV10": 1.39, "r²SCAN": 1.35, "PBEsol": 1.44, "LDA": 1.51, "HSE06": 1.4}, "e31_C_per_m2": {"r²SCAN+rVV10": -0.45, "r²SCAN": -0.44, "PBEsol": -0.48, "LDA": -0.5, "HSE06": -0.45}, "e15_C_per_m2": {"r²SCAN+rVV10": -0.28, "r²SCAN": -0.27, "PBEsol": -0.32, "LDA": -0.33, "HSE06": -0.29}, "d33_pm_per_V": {"r²SCAN+rVV10": 4.7, "r²SCAN": 4.6, "PBEsol": 5.4, "LDA": 5.4, "HSE06": 4.8}, "d31_pm_per_V": {"r²SCAN+rVV10": -1.8, "r²SCAN": -1.8, "PBEsol": -2.1, "LDA": -2.1, "HSE06": -1.9}, "d15_pm_per_V": {"r²SCAN+rVV10": -2.6, "r²SCAN": -2.5, "PBEsol": -3.3, "LDA": -3.3, "HSE06": -2.7}, "d33f_pm_per_V": {"r²SCAN+rVV10": 3.79, "r²SCAN": 3.71, "PBEsol": 4.25, "LDA": 4.25, "HSE06": 3.85}, "e31f_C_per_m2": {"r²SCAN+rVV10": -0.81, "r²SCAN": -0.78, "PBEsol": -0.87, "LDA": -0.92, "HSE06": -0.82}, "thickness_coupling_kt2_percent": {"r²SCAN+rVV10": 5.2, "r²SCAN": 5.0, "PBEsol": 5.6, "LDA": 6.0, "HSE06": 5.4}, "C33_GPa": {"r²SCAN+rVV10": 366, "r²SCAN": 364, "PBEsol": 340, "LDA": 355, "HSE06": 364}, "C11_GPa": {"r²SCAN+rVV10": 359, "r²SCAN": 358, "PBEsol": 332, "LDA": 348, "HSE06": 357}, "C12_GPa": {"r²SCAN+rVV10": 131, "r²SCAN": 128, "PBEsol": 128, "LDA": 134, "HSE06": 131}, "C13_GPa": {"r²SCAN+rVV10": 93, "r²SCAN": 92, "PBEsol": 92, "LDA": 97, "HSE06": 95}, "C44_GPa": {"r²SCAN+rVV10": 107, "r²SCAN": 107, "PBEsol": 96, "LDA": 100, "HSE06": 106}, "sound_speed_along_c_km_per_s": {"r²SCAN+rVV10": 10.58, "r²SCAN": 10.56, "PBEsol": 10.25, "LDA": 10.39, "HSE06": 10.56}, "gap_eV": {"r²SCAN+rVV10": 3.67, "r²SCAN": 3.68, "PBEsol": 2.94, "LDA": 3.17, "HSE06": 4.23}, "lattice_constants_A": {"r²SCAN+rVV10": [3.176, 5.083], "r²SCAN": [3.18, 5.089], "PBEsol": [3.183, 5.094], "LDA": [3.158, 5.054], "HSE06": [3.177, 5.081]}, "what_explains_them_in_r²SCAN+rVV10": {"c_over_a": 1.6, "mean_u": 0.3824, "least_and_most_buckling_of_a_column_A": [0.16, 0.68], "volume_per_cation_site_A3": 22.2, "density_g_per_cm3": 3.445, "by_element": {"Al": {"coordination": 3.7, "bond_A": 1.911, "bader_charge_e": 2.48, "born_charge_11_33_e": [2.56, 2.76], "shift_against_N_pm_per_MV_per_cm": 0.24, "shift_against_N_pm_per_percent_of_strain": 0.89}, "N": {"coordination": 4.0, "bond_A": 1.906, "bader_charge_e": -2.5, "born_charge_11_33_e": [-2.66, -2.8]}, "As": {"coordination": 4.4, "bond_A": 2.328, "bader_charge_e": -2.31, "born_charge_11_33_e": [-1.52, -2.29], "shift_against_N_pm_per_MV_per_cm": 0.11, "shift_against_N_pm_per_percent_of_strain": -0.04}}, "largest_shear_stress_that_the_held_shape_leaves_GPa": 0.4, "vacancies'_and_guest_anions'_sites": [{"what": "As", "bonded_sites": ["Al", "Al", "Al", "Al"]}, {"what": "As", "bonded_sites": ["Al", "Al", "Al", "Al"]}, {"what": "As", "bonded_sites": ["Al", "Al", "Al", "Al"]}, {"what": "As", "bonded_sites": ["Al", "Al", "Al", "Al"]}], "effective_polar_frequency_11_33_per_cm": [634, 560], "ions'_part_of_the_permittivity_33": {"linear": 5.77, "between fields of ±1 MV/cm": 5.77}, "with_the_ions_clamped": {"e33_C_per_m2": -0.45, "C33_GPa": 441}, "ions'_part_of_e33_C_per_m2": {"linear": 1.84, "between strains of ±0.5%": 1.84}}}}, "changes": {"from": "AlN, stress-free", "the wurtzite phase's static permittivity along c": {"r²SCAN+rVV10": 1.63, "r²SCAN": 1.64, "PBEsol": 1.93, "LDA": 1.88, "HSE06": 1.63, "methods_agree_on_the_sign": "yes"}, "the wurtzite phase's e33, in C/m²": {"r²SCAN+rVV10": -0.12, "r²SCAN": -0.11, "PBEsol": -0.15, "LDA": -0.13, "HSE06": -0.13, "methods_agree_on_the_sign": "yes"}, "the wurtzite phase's d33 with its plane clamped, in pm/V": {"r²SCAN+rVV10": -0.13, "r²SCAN": -0.1, "PBEsol": -0.23, "LDA": -0.18, "HSE06": -0.17, "methods_agree_on_the_sign": "yes"}, "the wurtzite phase's thickness coupling kt², in %": {"r²SCAN+rVV10": -1.6, "r²SCAN": -1.4, "PBEsol": -2.0, "LDA": -1.9, "HSE06": -1.7, "methods_agree_on_the_sign": "yes"}, "the wurtzite phase's C33, in GPa": {"r²SCAN+rVV10": -18, "r²SCAN": -20, "PBEsol": -14, "LDA": -16, "HSE06": -17, "methods_agree_on_the_sign": "yes"}}, "r²SCAN+rVV10_structure_of_the_wurtzite_phase": {"cell_A": [[9.529, 0.0, 0.0], [0.0, 11.003, 0.0], [0.0, 0.0, 10.165]], "fractional_positions": {"Al": "0.0023 0.0041 0.0038; 0.1407 0.2657 0.0064; 0.0021 0.1736 0.2542; 0.1694 0.4145 0.2542; 0.0023 0.0041 0.5038; 0.1407 0.2657 0.5064; 0.0021 0.1736 0.7542; 0.1694 0.4145 0.7542; 0.9973 0.5022 0.0042; 0.1645 0.7431 0.0042; 0.0260 0.6509 0.2564; 0.1643 0.9126 0.2538; 0.9973 0.5021 0.5042; 0.1645 0.7431 0.5042; 0.0260 0.6509 0.7564; 0.1643 0.9126 0.7538; 0.3333 0.9653 0.0066; 0.5260 0.2657 0.0064; 0.3333 0.1620 0.1989; 0.4973 0.4145 0.2541; 0.3333 0.9653 0.5066; 0.5260 0.2657 0.5064; 0.3333 0.1620 0.6989; 0.4973 0.4145 0.7541; 0.3333 0.4997 0.0035; 0.5022 0.7431 0.0042; 0.3333 0.6647 0.2540; 0.5023 0.9126 0.2538; 0.3333 0.4997 0.5035; 0.5022 0.7431 0.5042; 0.3333 0.6647 0.7540; 0.5023 0.9126 0.7538; 0.6644 0.0041 0.0038; 0.8334 0.2519 0.0040; 0.6645 0.1736 0.2542; 0.8333 0.4170 0.2535; 0.6644 0.0041 0.5038; 0.8334 0.2519 0.5040; 0.6645 0.1736 0.7542; 0.8333 0.4170 0.7535; 0.6694 0.5021 0.0042; 0.8333 0.7547 0.9489; 0.6407 0.6509 0.2564; 0.8333 0.9514 0.2565; 0.6694 0.5021 0.5042; 0.8333 0.7547 0.4489; 0.6407 0.6509 0.7564; 0.8333 0.9514 0.7565", "N": "0.0074 0.0108 0.1931; 0.1610 0.2553 0.1891; 0.9930 0.1705 0.4422; 0.1629 0.4245 0.4422; 0.0074 0.0108 0.6931; 0.1610 0.2553 0.6891; 0.9930 0.1705 0.9422; 0.1629 0.4245 0.9422; 0.0038 0.4921 0.1922; 0.1736 0.7462 0.1922; 0.0056 0.6613 0.4391; 0.1592 0.9059 0.4431; 0.0038 0.4921 0.6922; 0.1736 0.7462 0.6922; 0.0056 0.6613 0.9391; 0.1592 0.9059 0.9431; 0.3333 0.9849 0.1900; 0.5056 0.2554 0.1891; 0.5038 0.4245 0.4422; 0.3333 0.9849 0.6900; 0.5056 0.2554 0.6891; 0.5038 0.4245 0.9422; 0.3333 0.4986 0.1940; 0.4930 0.7461 0.1922; 0.3333 0.6647 0.4435; 0.5075 0.9058 0.4431; 0.3333 0.4986 0.6940; 0.4930 0.7461 0.6922; 0.3333 0.6647 0.9435; 0.5075 0.9058 0.9431; 0.6592 0.0108 0.1932; 0.8333 0.2519 0.1934; 0.6736 0.1706 0.4421; 0.8333 0.4181 0.4440; 0.6592 0.0108 0.6932; 0.8333 0.2519 0.6934; 0.6736 0.1706 0.9422; 0.8333 0.4181 0.9440; 0.6629 0.4922 0.1922; 0.6610 0.6613 0.4391; 0.8333 0.9317 0.4400; 0.6629 0.4922 0.6922; 0.6610 0.6613 0.9391; 0.8333 0.9317 0.9400", "As": "0.3333 0.1620 0.4335; 0.3333 0.1620 0.9335; 0.8333 0.7546 0.1835; 0.8333 0.7546 0.6835"}}, "run_times": ["one phase's search with PET-MAD, and its r²SCAN+rVV10 relaxations in our DFT code, 2 runs (96 atoms): 975 to 1,567 s each on 8 vCPUs (Intel Xeon).", "r²SCAN+rVV10 relaxations and responses to fields and strains, for 1 phase, in our DFT code (96 atoms): 2,414 s on 16 vCPUs (Intel Xeon).", "the phases relaxed again in r²SCAN, in our DFT code, with steps from PET-MAD (96 atoms): 34 s on 8 vCPUs (AMD EPYC).", "r²SCAN relaxations and responses to fields and strains, for 1 phase, in our DFT code (96 atoms): 746 s on 16 vCPUs (Intel Xeon).", "the phases relaxed again in PBEsol, in our DFT code, with steps from PET-MAD (96 atoms): 30 s on 8 vCPUs (AMD EPYC).", "PBEsol relaxations and responses to fields and strains, for 1 phase, in our DFT code (96 atoms): 1,225 s on 16 vCPUs (Intel Xeon).", "the phases relaxed again in LDA, in our DFT code, with steps from PET-MAD (96 atoms): 28 s on 8 vCPUs (AMD EPYC).", "LDA relaxations and responses to fields and strains, for 1 phase, in our DFT code (96 atoms): 769 s on 16 vCPUs (AMD EPYC).", "HSE06 relaxations and responses to fields and strains, for 1 phase, in our DFT code (96 atoms): 5,675 s on 16 vCPUs (Intel Xeon)."]}